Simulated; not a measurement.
{"material": "amorphous SiO₂/largely crystalline HfO₂ with an oxide layer of Al, at 10.9×10¹⁴ cations/cm²", "family": "thinner and thicker dipole layers between amorphous silica and largely crystalline hafnia", "design": {"dopant": "Al", "codopant": null, "share": 50, "cations": 12}, "added_cations_1e14_per_cm2": {"Al": 10.88}, "method": "Learned potentials made this structure. NEP89 quenched the two films, and PET-MAD relaxed them, and then, with every mass set to 25 u, melted the middle of the stack at 5000 K, held it at 3200 K for 4.5 ps, cooled it to 1400 K in 9 ps and then to 100 K, and relaxed it. r²SCAN at 500 eV (PAW, Γ point, dipole correction) then relaxed it for up to 12 steps, towards 0.12 eV/Å. Atoms tagged 0 stayed where the potentials put them, and those tagged 2 moved as one body. The undoped stacks' and crystalline oxides' values were calculated beforehand in the DFT code, with the same PAW files. A threshold shift is the vacuum step of a blank, which is the same stack with a layer of HfO₂, less this stack's. The blank's layer has as many cations as this one. What HSE06 adds to the blank is taken from a blank with eight. No cell was tested for whether bonds still join the silica to the hafnia.", "check_against_measurements": "At this dose the method failed its check. With La, Al and Y, mean shifts from the blank were 0.37 V off, where predicting no shift gives 0.29, though the three came out in the measured order. From the stack with no layer, which wasn't the check's zero, they were 0.20 V off. The measured values were interpolated or scaled from other doses, and the other elements and quantities are unchecked at this one. Measured with Al alone, in other stacks: +40 mV for each 10¹⁴/cm² (Suarez-Segovia et al., IEEE Electron Device Letters), and +0.12 V for 0.56 nm of its oxide (Zheng et al., IEEE Transactions on Electron Devices, 2022).", "limits": "There is no silicon channel, gate metal or fixed charge, and the layer was put at the interface by hand. The potentials have no explicit long-range electrostatics. PET-MAD's energies favour large dipoles more than r²SCAN's do, so it probably exaggerates differences between layers. The slab's free faces can set its gap. The melt's height is fixed by an assumed volume for each oxide, which the added thickness mostly repeats.", "note": "This is one small glass. Its step scatters from glass to glass by 0.6 to 1.2 V, depending on the layer, so only the mean of many is a prediction. A state's shares are as the DFT code divides it among the atoms, and another division would give other shares.", "zero_of_the_shifts": "The blank only adds HfO₂ to HfO₂, which should shift nothing, yet its vacuum step lies 0.41 ± 0.05 V from that of the stack with no layer, for an unknown cause. So the zero of these shifts is unsure by about that much, and those from the blank were mostly more negative than the measured ones.", "threshold_shift_of_all_cells_V": {"mean": 0.295, "standard_error": 0.088, "cells": 125, "mean_from_the_stack_with_no_layer": 0.718}, "r2SCAN": {"vacuum_step_hafnia_less_silica_eV": -1.807, "slab_gap_eV": 4.476, "highest_filled_state_shares": {"O": 0.97, "Si": 0.03, "Hf": 0.0, "Al": 0.0}, "lowest_empty_state_shares": {"O": 0.39, "Si": 0.0, "Hf": 0.61, "Al": 0.0}, "threshold_shift_V": 0.695, "largest_force_left_eV_per_angstrom": 0.069, "dopants": {"Al": {"effective_coordination_number": 4.16, "oxygen_bond_angstrom": 1.784, "share_of_its_oxygens_on_Si": 0.27, "share_of_its_oxygens_on_Hf": 0.57}}, "Si_O_Si_bridges": 43, "oxygens_on_one_Si": 10, "O_O_bonds": 0}, "structure_from_the_learned_potentials": {"cell_angstrom": [10.5, 10.5, 29.0], "elements": "O O O Si O Si Si Si O O O O O O Si O Si Si O O O O O O Si O Si O O Si Si Si O Si O O O Si Si O O O O O O O O Si O O O Si O Si O O O O O O Si O Si O Si O Si O Si O Si O O O O O O O Hf O O O O O O Hf Hf Hf O Hf O Hf O O Hf O O O O O O O O O O Hf O O Hf O O O O Hf O Hf Hf O O O O Hf O Hf O O Hf O O O Hf Hf O O Hf Hf Hf Hf O Hf Hf O O Hf O Al Al Al O O O Al O O O O O O O O Al Al Al O Al O Al O O Al Al O Al O", "tags": "101000111111111001111000110001010101111100111011101011100000001001110000112112112122122211111222121211211222112211112222212112211111212222212221111111111111111111111111111111", "positions_angstrom": [[7.231, 6.257, 10.333], [4.009, 0.845, 5.616], [2.497, 5.461, 14.653], [4.506, 9.771, 5.731], [3.148, 3.468, 6.083], [2.521, 4.906, 6.68], [3.219, 5.146, 9.693], [9.362, 2.938, 9.143], [5.952, 9.248, 12.284], [9.846, 6.232, 10.906], [7.63, 5.34, 14.201], [0.068, 9.581, 12.886], [1.834, 5.613, 10.342], [8.258, 7.756, 12.307], [6.54, 4.083, 13.763], [4.399, 2.02, 7.976], [7.486, 9.611, 5.922], [4.884, 3.152, 9.1], [7.108, 0.812, 11.443], [4.37, 0.643, 11.421], [8.379, 10.464, 13.836], [7.993, 0.663, 5.781], [10.472, 0.589, 6.166], [8.596, 8.468, 5.508], [5.766, 10.374, 11.164], [5.783, 4.55, 8.753], [9.773, 7.464, 6.064], [3.448, 8.718, 5.02], [9.188, 4.302, 8.194], [3.205, 0.591, 12.538], [3.411, 1.947, 6.679], [8.501, 7.165, 10.84], [0.634, 7.739, 5.175], [0.654, 2.443, 11.661], [2.069, 1.305, 7.337], [2.654, 9.555, 12.569], [0.972, 8.044, 9.911], [9.929, 0.46, 13.447], [0.878, 6.777, 10.928], [8.283, 3.048, 10.304], [2.666, 6.396, 5.972], [0.243, 10.16, 8.561], [9.898, 1.55, 12.246], [3.538, 3.579, 9.939], [2.011, 1.569, 11.969], [9.349, 5.873, 5.991], [5.81, 9.838, 9.646], [1.418, 8.731, 13.171], [8.887, 8.416, 9.816], [8.902, 1.745, 8.06], [5.819, 2.431, 10.16], [9.834, 4.478, 6.705], [4.433, 6.017, 10.344], [7.093, 2.4, 11.132], [0.254, 2.727, 10.054], [1.863, 9.152, 6.86], [10.144, 7.732, 7.641], [6.03, 9.548, 5.15], [9.42, 3.087, 5.9], [0.948, 4.583, 6.854], [9.185, 1.55, 6.459], [3.348, 5.159, 8.037], [5.84, 6.044, 9.502], [7.209, 9.273, 7.485], [2.166, 7.961, 5.746], [6.515, 3.247, 15.138], [10.28, 8.64, 8.98], [7.067, 3.261, 12.503], [1.078, 0.036, 7.221], [4.611, 9.432, 7.329], [5.838, 8.989, 8.283], [5.655, 7.423, 8.672], [8.277, 6.555, 16.346], [6.267, 0.641, 15.909], [1.566, 4.151, 23.928], [5.469, 2.324, 18.174], [9.537, 5.898, 18.952], [4.005, 0.642, 23.978], [9.539, 0.371, 18.132], [8.323, 3.772, 20.402], [1.601, 2.404, 21.971], [0.396, 2.046, 17.816], [1.565, 0.651, 23.924], [6.818, 7.645, 23.929], [0.254, 0.65, 20.21], [5.443, 4.145, 22.455], [0.194, 4.147, 22.452], [8.111, 5.894, 23.552], [8.015, 1.595, 18.657], [6.834, 2.54, 19.929], [0.871, 9.872, 17.975], [1.113, 5.789, 19.392], [0.683, 4.062, 20.255], [4.008, 4.144, 23.978], [5.442, 0.643, 22.456], [9.255, 0.646, 23.98], [3.966, 4.233, 16.47], [1.603, 9.395, 21.97], [8.824, 9.404, 19.323], [9.258, 4.146, 23.978], [8.745, 9.355, 16.808], [0.711, 7.68, 20.175], [9.574, 2.398, 22.162], [9.03, 3.569, 16.149], [5.376, 6.447, 15.328], [8.109, 9.393, 23.554], [9.579, 9.399, 22.164], [4.326, 2.393, 22.165], [6.828, 9.171, 19.81], [2.928, 3.133, 18.535], [6.853, 5.896, 21.969], [9.577, 5.896, 22.159], [5.336, 7.828, 20.404], [4.672, 4.492, 18.427], [3.208, 5.806, 19.435], [7.216, 2.49, 16.777], [8.108, 2.396, 23.555], [4.327, 9.392, 22.162], [6.854, 9.39, 21.971], [6.817, 4.148, 23.925], [1.567, 7.644, 23.922], [4.427, 0.608, 18.574], [1.604, 5.892, 21.966], [9.164, 7.7, 17.886], [0.517, 7.498, 17.079], [4.328, 5.893, 22.162], [0.192, 0.649, 22.455], [5.823, 0.675, 20.32], [2.845, 0.716, 19.841], [5.546, 4.185, 20.282], [1.576, 9.502, 19.857], [1.423, 2.282, 19.671], [9.259, 7.644, 23.975], [7.464, 7.377, 19.056], [0.194, 7.645, 22.45], [5.446, 7.643, 22.455], [2.858, 5.893, 23.551], [2.857, 2.395, 23.553], [4.007, 7.643, 23.979], [7.704, 5.438, 19.695], [2.859, 9.392, 23.553], [6.851, 2.394, 21.972], [6.814, 0.644, 23.925], [2.21, 9.038, 16.604], [5.051, 4.596, 13.521], [1.195, 4.38, 14.139], [4.196, 5.131, 14.918], [4.556, 0.236, 15.454], [4.281, 9.015, 15.811], [0.797, 3.777, 12.583], [1.33, 3.194, 15.513], [7.061, 6.857, 15.062], [1.377, 5.069, 17.452], [7.129, 8.567, 14.769], [1.548, 8.596, 14.789], [0.163, 1.046, 14.739], [1.312, 7.284, 12.416], [0.076, 5.564, 14.935], [5.09, 6.557, 17.964], [3.827, 0.891, 14.014], [10.329, 2.266, 16.01], [4.134, 7.314, 19.265], [1.391, 6.273, 16.058], [3.375, 0.511, 16.846], [7.456, 9.06, 13.076], [8.753, 1.186, 16.318], [7.783, 10.183, 15.567], [6.881, 4.319, 18.138], [5.69, 9.61, 18.274], [2.298, 3.651, 16.919], [4.606, 7.461, 16.504], [2.899, 7.118, 16.605], [8.984, 5.16, 15.479], [3.126, 8.711, 18.777]]}, "structure_after_r2SCAN": {"cell_angstrom": [10.5, 10.5, 29.0], "elements": "O O O Si O Si Si Si O O O O O O Si O Si Si O O O O O O Si O Si O O Si Si Si O Si O O O Si Si O O O O O O O O Si O O O Si O Si O O O O O O Si O Si O Si O Si O Si O Si O O O O O O O Hf O O O O O O Hf Hf Hf O Hf O Hf O O Hf O O O O O O O O O O Hf O O Hf O O O O Hf O Hf Hf O O O O Hf O Hf O O Hf O O O Hf Hf O O Hf Hf Hf Hf O Hf Hf O O Hf O Al Al Al O O O Al O O O O O O O O Al Al Al O Al O Al O O Al Al O Al O", "tags": "101000111111111001111000110001010101111100111011101011100000001001110000112112112122122211111222121211211222112211112222212112211111212222212221111111111111111111111111111111", "positions_angstrom": [[7.239, 6.153, 10.202], [4.009, 0.845, 5.616], [2.149, 5.227, 14.518], [4.506, 9.771, 5.731], [3.148, 3.468, 6.083], [2.521, 4.906, 6.68], [3.219, 5.114, 9.683], [9.306, 2.931, 9.122], [5.759, 9.104, 12.149], [9.81, 6.136, 10.77], [7.269, 5.146, 14.071], [-0.129, 9.432, 12.622], [1.811, 5.539, 10.294], [8.132, 7.557, 12.223], [6.202, 3.889, 13.635], [4.399, 2.02, 7.976], [7.486, 9.611, 5.922], [4.869, 3.13, 9.085], [6.989, 0.709, 11.434], [4.22, 0.563, 11.364], [8.152, 10.193, 13.68], [7.993, 0.663, 5.781], [10.472, 0.589, 6.166], [8.596, 8.468, 5.508], [5.63, 10.318, 11.121], [5.756, 4.513, 8.708], [9.773, 7.464, 6.064], [3.448, 8.718, 5.02], [9.188, 4.302, 8.194], [3.017, 0.47, 12.438], [3.411, 1.947, 6.679], [8.473, 7.067, 10.74], [0.634, 7.739, 5.175], [0.464, 2.278, 11.56], [2.069, 1.305, 7.337], [2.48, 9.43, 12.478], [0.957, 7.999, 9.882], [9.674, 0.244, 13.263], [0.831, 6.688, 10.836], [8.228, 2.988, 10.296], [2.666, 6.396, 5.972], [0.243, 10.16, 8.561], [9.685, 1.378, 12.1], [3.538, 3.554, 9.937], [1.821, 1.43, 11.878], [9.349, 5.873, 5.991], [5.756, 9.871, 9.596], [1.209, 8.617, 13.023], [8.872, 8.383, 9.807], [8.902, 1.745, 8.06], [5.781, 2.352, 10.114], [9.834, 4.478, 6.705], [4.434, 5.988, 10.324], [7.039, 2.286, 11.086], [0.191, 2.627, 9.966], [1.863, 9.152, 6.86], [10.144, 7.732, 7.641], [6.03, 9.548, 5.15], [9.42, 3.087, 5.9], [0.948, 4.583, 6.854], [9.185, 1.55, 6.459], [3.348, 5.159, 8.037], [5.817, 6.01, 9.442], [7.209, 9.273, 7.485], [2.166, 7.961, 5.746], [6.083, 3.075, 15.02], [10.269, 8.639, 8.977], [6.933, 3.103, 12.47], [1.078, 0.036, 7.221], [4.611, 9.432, 7.329], [5.838, 8.989, 8.283], [5.655, 7.423, 8.672], [7.888, 6.313, 16.211], [5.949, 0.382, 15.728], [1.098, 3.824, 23.708], [5.066, 2.028, 17.962], [9.125, 5.573, 18.735], [3.537, 0.315, 23.758], [9.13, 0.11, 17.946], [7.872, 3.486, 20.256], [1.133, 2.077, 21.751], [0.002, 1.776, 17.622], [1.097, 0.324, 23.704], [6.35, 7.318, 23.708], [-0.182, 0.356, 20.003], [4.974, 3.818, 22.234], [-0.274, 3.821, 22.232], [7.643, 5.567, 23.332], [7.619, 1.344, 18.457], [6.411, 2.255, 19.72], [0.459, 9.607, 17.786], [0.684, 5.49, 19.199], [0.253, 3.754, 20.045], [3.54, 3.817, 23.758], [4.974, 0.316, 22.236], [8.787, 0.32, 23.76], [3.58, 3.944, 16.269], [1.135, 9.069, 21.75], [8.368, 9.153, 19.127], [8.79, 3.819, 23.758], [8.395, 9.089, 16.632], [0.224, 7.384, 19.96], [9.106, 2.072, 21.942], [8.647, 3.321, 15.954], [5.001, 6.189, 15.135], [7.641, 9.067, 23.334], [9.111, 9.072, 21.944], [3.858, 2.067, 21.945], [6.38, 8.864, 19.597], [2.53, 2.82, 18.338], [6.384, 5.569, 21.749], [9.109, 5.569, 21.939], [4.899, 7.504, 20.188], [4.256, 4.209, 18.223], [2.785, 5.508, 19.231], [6.835, 2.223, 16.582], [7.64, 2.069, 23.335], [3.859, 9.066, 21.942], [6.386, 9.063, 21.751], [6.349, 3.821, 23.705], [1.099, 7.318, 23.702], [4.017, 0.338, 18.416], [1.135, 5.566, 21.746], [8.787, 7.444, 17.742], [0.135, 7.199, 16.955], [3.86, 5.567, 21.942], [-0.277, 0.322, 22.235], [5.385, 0.368, 20.108], [2.413, 0.412, 19.654], [5.065, 3.84, 20.078], [1.144, 9.201, 19.652], [1.007, 1.984, 19.464], [8.791, 7.317, 23.755], [7.071, 7.087, 18.891], [-0.274, 7.318, 22.23], [4.978, 7.316, 22.235], [2.39, 5.566, 23.33], [2.389, 2.068, 23.333], [3.539, 7.316, 23.759], [7.312, 5.146, 19.494], [2.391, 9.065, 23.332], [6.383, 2.067, 21.752], [6.346, 0.318, 23.705], [1.848, 8.821, 16.443], [4.711, 4.349, 13.303], [0.833, 4.19, 14.008], [3.843, 4.846, 14.715], [4.237, -0.024, 15.311], [3.926, 8.76, 15.609], [0.515, 3.621, 12.45], [0.936, 2.958, 15.335], [6.686, 6.634, 14.921], [1.017, 4.776, 17.281], [6.802, 8.333, 14.609], [1.188, 8.506, 14.64], [-0.143, 0.794, 14.593], [1.197, 7.141, 12.35], [-0.292, 5.35, 14.805], [4.68, 6.274, 17.754], [3.585, 0.774, 13.924], [9.948, 2.017, 15.825], [3.702, 7.007, 19.042], [1.029, 6.01, 15.935], [3.0, 0.231, 16.672], [7.234, 8.805, 12.939], [8.394, 0.934, 16.122], [7.471, 9.935, 15.381], [6.473, 4.028, 17.972], [5.248, 9.308, 18.065], [1.92, 3.357, 16.728], [4.219, 7.203, 16.297], [2.513, 6.899, 16.423], [8.614, 4.934, 15.333], [2.701, 8.418, 18.616]]}, "run_times": ["melt and quench of 2 cells with the learned potential PET-MAD, 64 runs (174 atoms): 3,056 to 6,190 s each on 4 vCPUs (AMD EPYC).", "r²SCAN relaxation, 128 runs (174 atoms): 103 to 1,002 s each on 16 vCPUs (AMD EPYC, Intel Xeon).", "HSE06 single point, 4 runs (174 atoms): 357 to 930 s each on 16 vCPUs (AMD EPYC, Intel Xeon)."]}